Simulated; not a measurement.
{"formula": "Pb5SnCl12", "space_group": "C2/m", "property": "Bader charges", "method": {"name": "r²SCAN+rVV10, with Bader's analysis of the density", "program": "our DFT code", "known_error": "In our tests on over 100 crystals, our DFT code's and VASP's mean charges of an element differed by 0.01 e in the median, and by about 0.3 e at most, in perchlorates, where our DFT code's match a calculation with all the electrons."}, "notes": ["A Bader charge is not an oxidation state: in a salt it's usually smaller, and in an alloy it also counts how the atoms share the space.", "Our own script averages the atoms' charges, and gives any maximum of the density on a bond between two like atoms of a non-metal or metalloid to those atoms.", "The values leave out spin–orbit coupling.", "The remaining notes are on the crystal's structure and ground state.", "Without spin–orbit coupling, the gap in r²SCAN+rVV10 of a halide of Tl or Pb is typically about 10% too narrow.", "With spin–orbit coupling a gap in r²SCAN+rVV10 is usually too narrow, so it needn't be nearer the real one than the gap without."], "structure": {"cell": {"a": 7.611, "b": 13.183, "c": 11.019, "beta": 103.31}, "sites": [["Pb", "2a", 0, 0, 0], ["Pb", "4g", 0, 0.3333, 0], ["Pb", "4h", 0, 0.1667, 0.5], ["Sn", "2d", 0, 0.5, 0.5], ["Cl", "4i", 0.2147, 0, 0.6306], ["Cl", "4i", 0.3777, 0, 0.1322], ["Cl", "8j", 0.208, 0.3356, 0.6307], ["Cl", "8j", 0.1221, 0.1665, 0.8658]], "relaxed_in": "r²SCAN+rVV10", "starting_structure": "a calculated one from the Alexandria database"}, "values": {"mean_charges_e": {"Pb": 1.35, "Sn": 1.36, "Cl": -0.67}, "mean_basin_volumes_Å3": {"Pb": 24.7, "Sn": 22.6, "Cl": 32.2}}, "ground_state": {"method": "r²SCAN+rVV10", "program": "our DFT code", "energy_above_hull_meV_per_atom": 91, "magnetic_order": "none"}, "run_times": {"this_property": ["Our DFT code, r²SCAN+rVV10 single point with Bader charges (18 atoms, 81 k-points): 21 s on 16 vCPUs (Intel Xeon)."]}}